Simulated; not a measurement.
{"formula": "Li2CaZrS4", "space_group": "P2/m", "property": "spin–orbit splittings at the band edges", "method": {"name": "r²SCAN with spin–orbit coupling", "program": "dft", "known_error": "In our tests on 11 semiconductors with no atom heavier than tellurium, r²SCAN's split-off energies were typically 5% under the measured ones (in Carrier and Wei, arXiv:cond-mat/0403409), while its gaps are usually too narrow, and its spin splittings have had only one test against measurement (Sakano et al., arXiv:1205.3005)."}, "notes": ["The bands, and so the gap, were made self-consistent with spin–orbit coupling, with no atom moved.", "The crystal has an inversion, which with time reversal keeps every level twofold, so no band's spins are split.", "The remaining notes are on the crystal's structure and ground state.", "The gap in r²SCAN is typically 20 to 30% too narrow, by our tests."], "structure": {"cell": {"a": 6.477, "b": 3.803, "c": 6.682, "beta": 109.39}, "sites": [["Li", "1a", 0, 0, 0], ["Li", "1f", 0, 0.5, 0.5], ["Ca", "1e", 0.5, 0.5, 0], ["Zr", "1g", 0.5, 0, 0.5], ["S", "2m", 0.2529, 0, 0.7274], ["S", "2n", 0.2562, 0.5, 0.2697]], "relaxed_in": "r²SCAN", "starting_structure": "a calculated one from the Alexandria database"}, "values": {"r²SCAN_gap_without_the_coupling_eV": 1.31, "r²SCAN_gap_with_the_coupling_eV": 1.3, "valence_top_at": "Γ", "conduction_bottom_at": "Γ", "valence_spin_splitting_meV": 0, "valence_spin_splitting_coefficient_α_eV_Å": 0, "conduction_spin_splitting_meV": 0, "conduction_spin_splitting_coefficient_α_eV_Å": 0}, "ground_state": {"method": "r²SCAN", "program": "dft", "energy_above_hull_meV_per_atom": 50, "magnetic_order": "none"}, "notes_on_the_results": {"notes": ["Without the coupling, neither edge is a threefold level that lies clear of the other bands, so no split-off energy is given."]}, "run_times": {"this_property": ["r²SCAN+SOC single point with band energies (8 atoms, 54 k-points, with a search for the band edges over many further k-points): 4 s on 16 vCPUs (AMD EPYC)."]}}